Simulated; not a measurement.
{"formula": "KLiSb2S4", "space_group": "Cmcm", "property": "electric field gradients and quadrupole couplings", "method": {"name": "r²SCAN", "program": "dft", "known_error": "In our tests on 74 crystals, 83 quadrupole couplings of various elements lay typically 10% from the measured ones, and within 25% four times in five, though small ones can be far off."}, "notes": ["The gradients are for atoms at rest. Vzz is the tensor's principal value of largest size. A coupling is the size of eQVzz/h, for the isotope's tabulated quadrupole moment Q (Stone, IAEA, INDC(NDS)-0833, 2021). A site's number counts its element's sites in the structure's order.", "Spin–orbit coupling is left out, which can move the gradients at and beside Sb. In our tests it moved some heavy elements' by next to nothing, and Bi's in Bi₂Se₃ by over half.", "The remaining notes are on the crystal's structure and ground state.", "With spin–orbit coupling a gap in r²SCAN is usually too narrow, so it needn't be nearer the real one than the gap without."], "caution": "The crystal's structure or ground state is in some doubt; see the notes after the results.", "structure": {"cell": {"a": 4.003, "b": 13.42, "c": 14.034}, "sites": [["K", "4c", 0, 0.1056, 0.25], ["Li", "4c", 0, 0.8359, 0.25], ["Sb", "8f", 0, 0.3665, 0.0624], ["S", "4a", 0, 0, 0], ["S", "4c", 0, 0.4252, 0.25], ["S", "8f", 0, 0.2633, 0.6081]], "relaxed_in": "r²SCAN", "starting_structure": "a calculated one from the Alexandria database"}, "values": {"sites": {"K": {"Vzz_1e21_V_per_m2": 0.72, "asymmetry": 0.8, "isotope": "39K", "quadrupole_coupling_size_MHz": 1.06, "highest_NQR_line_MHz": 0.581}, "Li": {"Vzz_1e21_V_per_m2": -0.103, "asymmetry": 0.74, "isotope": "7Li", "quadrupole_coupling_size_MHz": 0.1, "highest_NQR_line_MHz": 0.054}, "Sb": {"Vzz_1e21_V_per_m2": 1.42, "asymmetry": 0.58, "Vzz_axis": "towards a neighbouring S", "isotope": "121Sb", "quadrupole_coupling_size_MHz": 18.6, "highest_NQR_line_MHz": 5.27}, "S1": {"Vzz_1e21_V_per_m2": -11.8, "asymmetry": 0.12, "isotope": "33S", "quadrupole_coupling_size_MHz": 19.8, "highest_NQR_line_MHz": 9.92}, "S2": {"Vzz_1e21_V_per_m2": 13.4, "asymmetry": 0.18, "isotope": "33S", "quadrupole_coupling_size_MHz": 22.4, "highest_NQR_line_MHz": 11.3}, "S3": {"Vzz_1e21_V_per_m2": -3.29, "asymmetry": 0.5, "isotope": "33S", "quadrupole_coupling_size_MHz": 5.52, "highest_NQR_line_MHz": 2.87}}}, "ground_state": {"method": "r²SCAN", "program": "dft", "energy_above_hull_meV_per_atom": 71, "magnetic_order": "none"}, "notes_on_the_results": {"notes": ["By Löwdin's projections, Sb's p orbital along the axis of Vzz holds 0.75 electrons, and the two across it 0.76 each on average. These counts move charge from anions to cations, so they compare only between sites with like neighbours, and to about 0.03 electron. In our tests an imbalance of under 0.2 electron followed the gradient poorly.", "The remaining notes are on the crystal's structure and ground state.", "In r²SCAN, a gap as narrow as this crystal's is often half the real one, or less."]}, "run_times": {"this_property": ["r²SCAN single point with electric field gradients (16 atoms, 96 k-points): 25 s on 4 vCPUs (Intel Xeon).", "r²SCAN single point (16 atoms, 96 k-points): 42 s on 4 vCPUs (Intel Xeon).", "Together these used 4.5 vCPU-minutes."]}}